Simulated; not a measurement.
{"formula": "Sr3Al2MoO9", "space_group": "P-3m1", "property": "Seebeck coefficient against doping and temperature", "of": {"carriers": "electrons"}, "method": {"name": "Boltzmann equation at a constant relaxation time, on r²SCAN's bands with spin–orbit coupling", "program": "The DFT code and BoltzTraP2 26.3.1", "known_error": "In our only tests with gaps over 1 eV in r²SCAN, on three oxides and TiCoSb, whose gaps reach 2.2 eV, it fell short of all 14 measured coefficients, typically by a third."}, "notes": ["BoltzTraP2 interpolated the bands from 188 k-points that symmetry leaves distinct, and misses further points near the edges by about 1 meV.", "Each mass is that of one parabolic band with as many electrons and the same conductivity or Seebeck coefficient.", "The values without an axis are for grains of all orientations side by side.", "While one sign of carrier conducts, the coefficient depends on how the relaxation time changes with energy, and not on its length. The second set of values has scattering in proportion to the density of states, which in doped crystals missed measurements by more, nearly always falling short, and sometimes had the wrong sign.", "Doping only moves the Fermi level in the static crystal's bands, which is crude at 10²¹ per cm³. Phonon drag and polarons are left out, and whether the crystal can be so doped or so heated isn't calculated.", "The remaining notes are on the crystal's structure and ground state.", "The gap in r²SCAN is typically 20 to 30% too narrow, by our tests."], "caution": "Some of these results are doubtful; see the notes after them.", "structure": {"cell": {"a": 5.422, "c": 6.67}, "sites": [["Sr", "1a", 0, 0, 0], ["Sr", "2d", "1/3", "2/3", 0.3167], ["Al", "2d", "1/3", "2/3", 0.8526], ["Mo", "1b", 0, 0, 0.5], ["O", "3e", 0.5, 0, 0], ["O", "6i", 0.167, 0.833, 0.6651]], "relaxed_in": "r²SCAN", "starting_structure": "a calculated one from the Alexandria database"}, "values": {"net_doping_per_cm3": [1e+18, 1e+19, 1e+20, 1e+21], "seebeck_coefficient_microvolt_per_K": {"300 K": [-678, -483, -303, -143], "600 K": [-787, -588, -391, -199], "900 K": [-821, -624, -426, -228]}, "seebeck_coefficient_with_scattering_by_density_of_states_microvolt_per_K": {"300 K": [-502, -307, -134, -69], "600 K": [-671, -473, -282, -131], "900 K": [-752, -556, -360, -182]}, "seebeck_coefficient_by_axis_microvolt_per_K": {"a": {"300 K": [-681, -485, -305, -147], "600 K": [-792, -594, -397, -205], "900 K": [-827, -630, -431, -234]}, "c": {"300 K": [-669, -473, -292, -125], "600 K": [-758, -559, -362, -166], "900 K": [-786, -588, -390, -190]}}, "conductivity_over_relaxation_time_1e18_per_ohm_m_s": {"300 K": [0.018, 0.18, 1.7, 16], "600 K": [0.014, 0.14, 1.4, 13], "900 K": [0.012, 0.12, 1.1, 11]}, "conductivity_over_relaxation_time_by_axis_1e18_per_ohm_m_s": {"a": {"300 K": [0.022, 0.22, 2.1, 19], "600 K": [0.018, 0.18, 1.7, 17], "900 K": [0.015, 0.15, 1.5, 14]}, "c": {"300 K": [0.0097, 0.097, 0.93, 8.1], "600 K": [0.0065, 0.065, 0.64, 5.7], "900 K": [0.0046, 0.046, 0.46, 4.1]}}, "undoped_seebeck_coefficient_microvolt_per_K": {"900 K": 36}, "undoped_seebeck_coefficient_with_scattering_by_density_of_states_microvolt_per_K": {"900 K": 192}, "undoped_seebeck_coefficient_by_axis_microvolt_per_K": {"a": {"900 K": 69}, "c": {"900 K": -232}}, "undoped_conductivity_over_relaxation_time_1e18_per_ohm_m_s": {"900 K": 0.00051}, "undoped_conductivity_over_relaxation_time_by_axis_1e18_per_ohm_m_s": {"a": {"900 K": 0.00069}, "c": {"900 K": 0.00017}}, "undoped_carriers_of_each_sign_per_cm3": {"900 K": 2.2e+16}, "fermi_level_above_the_conduction_band_bottom_eV": {"300 K": [-0.11, -0.05, 0.01, 0.09], "600 K": [-0.32, -0.2, -0.08, 0.05], "900 K": [-0.55, -0.37, -0.19, 0.0]}, "conductivity_mass_in_electron_masses": {"300 K": [1.6, 1.6, 1.6, 1.8], "600 K": [2.0, 2.0, 2.0, 2.2], "900 K": [2.4, 2.4, 2.5, 2.6]}, "seebeck_mass_in_electron_masses": {"300 K": [4.2, 4.3, 4.8, 5.7], "600 K": [4.8, 4.8, 4.9, 4.8], "900 K": [4.3, 4.3, 4.2, 4.1]}, "highest_power_factor_over_relaxation_time_1e10_W_per_m_K2_s": {"300 K": 32, "600 K": 51, "900 K": 57}, "doping_at_that_power_factor_per_cm3": {"300 K": 9e+20, "600 K": 1e+21, "900 K": 1e+21}, "seebeck_coefficient_at_that_power_factor_microvolt_per_K": {"300 K": -151, "600 K": -199, "900 K": -228}, "gap_of_these_bands_eV": 1.66}, "ground_state": {"method": "r²SCAN", "program": "dft", "energy_above_hull_meV_per_atom": 2, "magnetic_order": "none"}, "notes_on_the_results": {"notes": ["The bands have a gap of 1.66 eV, against a gap of 1.68 eV without spin–orbit coupling.", "Within 0.3 eV of their bottom, the conduction bands have minima at Γ (one valley), at L (3 valleys, 0.06 eV higher), at Γ (one valley, 0.11 eV higher) and at Γ (one valley, 0.20 eV higher). Valleys with a barrier of under 15 meV between them count as one.", "The undoped values hang on the gap, and the coefficient above all on the assumption that electrons and holes have the same relaxation time. At 900 K they hold only for a perfect crystal, since a real one's defects can outnumber so few carriers. At 900 K the coefficient can be tens of μV/K off, since the sums count no state over 18 kT from the Fermi level. At 300 and 600 K the gap is too wide for the sums to give them.", "The highest power factor is sought among the dopings of 10¹⁷ to 10²¹ per cm³ that give the coefficient the carriers' own sign, and leave the Fermi level within 0.5 eV of the gap. At 600 and 900 K it is still rising at one of those limits."]}, "run_times": {"this_property": ["r²SCAN+SOC single point with band energies, 2 runs (15 atoms, 72 k-points): 6 s (bands at 38 k-points) and 37 s (bands at 182 k-points) on 16 vCPUs (AMD EPYC).", "BoltzTraP2, band interpolation and Boltzmann transport (15 atoms, 9 bands, 188 irreducible k-points): 5 s on 4 vCPUs (AMD EPYC).", "BoltzTraP2, band interpolation and search for valleys (15 atoms, 9 bands, 188 irreducible k-points): 3 s on 4 vCPUs (AMD EPYC).", "Together these used 12 vCPU-minutes."]}}